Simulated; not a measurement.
{"formula": "Au2ZrTe3", "space_group": "C2/m", "property": "refractive index and optical absorption", "method": {"name": "r²SCAN+rVV10 by independent particles, moved to HSE06's gap, without excitons, local fields, phonons or spin–orbit coupling", "program": "dft", "known_error": "In our tests on 54 crystals with direct gaps over 1.2 eV, it missed the refractive index measured below the gap by 3% on average, while Abbe numbers were about a quarter too high, and absorption near the edge was often only half the measured."}, "notes": ["Coordinates of k are in the reciprocal axes of the conventional cell.", "The remaining notes are on the crystal's structure and ground state.", "Without spin–orbit coupling, a narrow gap in r²SCAN+rVV10 of a compound of Sb, Te, Hg or Tl can be too wide as well as too narrow."], "caution": "Some of these results are doubtful; see the notes after them.", "values": {"refractive_index_at_long_wavelengths": 3.94, "electronic_permittivity": 15.5, "refractive_index_at_589_nm": 4.1, "refractive_index_at_589_nm_by_polarisation": {"along b": 3.93, "perpendicular to the ab plane": 4.06, "along a": 4.31}, "birefringence_at_long_wavelengths": 0.292, "birefringence_at_589_nm": 0.382, "abbe_number": null, "onset_of_direct_absorption_at_1_per_μm_eV": 0.77, "onset_above_band_gap_eV": 0.04, "onset_of_direct_absorption_at_10_per_μm_eV": 1.41, "direct_absorption_at_589_nm_per_μm": 34, "efficiency_of_an_ideal_solar_cell_0.5_μm_thick_by_direct_absorption_percent": 22.7}, "structure": {"cell": {"a": 20.698, "b": 4.2, "c": 7.523, "beta": 96.21}, "sites": [["Au", "4i", 0.0491, 0, 0.1515], ["Au", "4i", 0.296, 0, 0.5453], ["Zr", "4i", 0.354, 0, 0.9363], ["Te", "4i", 0.0923, 0, 0.8212], ["Te", "4i", 0.246, 0, 0.1948], ["Te", "4i", 0.4244, 0, 0.6238]], "relaxed_in": "r²SCAN+rVV10", "starting_structure": "a guess, made by putting other elements into another crystal's structure, and relaxing or resizing it with learned potentials"}, "ground_state": {"method": "r²SCAN+rVV10", "program": "dft", "energy_above_hull_meV_per_atom": 26, "magnetic_order": "none"}, "notes_on_the_results": {"notes": ["Every transition is moved up by 0.38 eV, which makes the least direct gap 0.74 eV, as in HSE06. That is also its band gap, to within 0.02 eV.", "The transition across r²SCAN+rVV10's least direct gap, at the zone-boundary point k = (1, 0, 0), is weak: its Kane energy 2|p|²/m is 0.30 eV, as a mean over polarisations. The first transition at that point whose mean Kane energy is 1 eV or more lies 0.32 eV higher.", "Some polarisation reaches 1 per μm at 0.74 eV, and at 1.09 eV all of them do, a spread of 0.35 eV. The first polarisation lies along b and the last at 33° from c, 90° apart. In between, the strongest absorption falls back to 1.4 per μm, at 0.94 eV.", "Up to 8 eV, the mean ε₂, smoothed by 0.1 eV, has a peak of 14 at 3.1 eV.", "Light of 589 nm lies above the direct gap, so the index there is the real part of a complex one, which we haven't tested and which can change fast with the wavelength. The mean index doesn't rise from 656 nm to 486, where it is 4.27 and 3.71, so it has no Abbe number.", "Sunlight (AM1.5G) offers 59.0 mA/cm² above the band gap of 0.73 eV, of which a film 500 nm thick on a mirror, with no reflection at its front, absorbs 54.8. With only the radiative loss of a perfect absorber with that gap, a film's efficiency would be 22.7%. That is as uncertain as the absorption near the edge.", "The shift exceeds the gap that it corrects, so the strength of the absorption near the edge is uncertain. If p, d or f levels of Au and Te form a band edge, spin–orbit coupling mixes them, which can brighten a weak or forbidden transition, though not one that parity forbids, and can shrink the spread between polarisations.", "Spin–orbit coupling, which is left out, narrows the band gap by 0.13 eV, but hardly changes the least direct one.", "The onsets share the error of HSE06's gap. In our tests on 27 semiconductors to which it gave under 1 eV, HSE06 missed the measured gap by 0.2 eV on average."]}, "run_times": {"this_property": ["HSE06 single point with band energies (12 atoms, 64 k-points, bands at 7 k-points): 74 s on 16 vCPUs (AMD EPYC).", "r²SCAN+rVV10 single point with independent-particle optics, 2 runs (12 atoms, 135 k-points): 21 s (1 k-point for the optics, 26 empty bands) and 10 min (69 empty bands, k·p interpolation between the k-points) on 16 vCPUs (AMD EPYC).", "Together these used 3.1 vCPU-hours."]}}